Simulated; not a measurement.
{"formula": "FeSi2O6", "space_group": "C2/c", "property": "orbital make-up of the electronic states", "method": {"name": "r²SCAN+U+rVV10 (U = 2.5 eV on Fe), with Löwdin's projections of the states", "program": "our DFT code", "known_error": "In our tests on eleven compounds of Cr to Ni, VASP's U, which acts on other orbitals than our DFT code's, gave the d states 1 to 9 points more of the valence edge, in one made the lowest empty state another band's, and moved the d states' centre up by up to 0.4 eV and the anion's p down by up to 0.6 in the five where those were compared, while another choice of orbitals often changes a share by 10 to 60% of itself."}, "notes": ["Our DFT code projects the states on free atoms' orbitals, made orthogonal by Löwdin's method, and our own script averages over energy, so counts and shares are approximate.", "A shell's centre is the mean energy of the middle 80% of its filled states, over all its element's atoms, and its marks are the means around their 10% and 90% points. Its count includes its share of the bonds, so a formally empty shell has one too.", "What a shell has below the lowest energy that is counted, as in the 2s bands of N, O and F, is left out, so its count can be short.", "Energies are from the valence-band top, and states are counted down to −12 eV. A shell may have gaps between its marks, so its centre is a mean and needn't be a level. Weight in a distant band can pull a mark far out, and the centre too.", "The U lowers the filled states of the shell that it acts on and raises the empty ones, so these figures depend on its size.", "The shares of the highest filled and the lowest empty state are means over any states that are degenerate with them. Those within 0.3 eV can differ, since a flatter band nearby can outweigh that state.", "The rest of the states lies in shells that aren't named, such as most elements' outer s, or in no orbital, as between the atoms. Most metals' empty p shells aren't projected on, so their neighbours' counts and shares take in part of that weight.", "The remaining notes are on the crystal's structure and ground state.", "In our tests on oxides, the gap in r²SCAN with a U missed measured ones by 0.5 eV on average, and was about as often too wide as too narrow.", "r²SCAN+U+rVV10 can choose the wrong magnetic order, or give one to a crystal that really has none."], "caution": "The crystal's structure or ground state is in some doubt; see the notes after the results.", "values": {"filled_shells": {"Fe 3d": {"electrons_per_atom": 5.6, "centre_eV": -5.22, "lower_mark_eV": -6.7, "upper_mark_eV": -1.5}, "Si 3p": {"electrons_per_atom": 0.9, "centre_eV": -4.73, "lower_mark_eV": -6.9, "upper_mark_eV": -2.1}, "O 2p": {"electrons_per_atom": 5.1, "centre_eV": -2.84, "lower_mark_eV": -6.4, "upper_mark_eV": -0.7}}, "shares_within_0.3_eV_of_the_valence_band_top_percent": {"O 2p": 77, "Fe 3d": 19, "Si 3p": 1, "the rest": 3}, "shares_within_0.3_eV_of_the_conduction_band_bottom_percent": {"O 2p": 67, "Fe 3d": 29, "Si 3p": 1, "the rest": 4}, "shares_of_the_highest_filled_state_percent": {"O 2p": 77, "Fe 3d": 19, "Si 3p": 1, "the rest": 3}, "shares_of_the_lowest_empty_state_percent": {"O 2p": 66, "Fe 3d": 30, "Si 3p": 1, "the rest": 4}}, "structure": {"cell": {"a": 5.144, "b": 9.06, "c": 18.385, "beta": 94.75}, "sites": [["Fe", "8f", 0.2329, 0.0783, 0.0001], ["Si", "8f", 0.1126, 0.4152, 0.6486], ["Si", "8f", 0.1275, 0.259, 0.148], ["O", "8f", 0.0586, 0.4319, 0.5596], ["O", "8f", 0.0688, 0.0508, 0.5563], ["O", "8f", 0.1474, 0.352, 0.8192], ["O", "8f", 0.15, 0.197, 0.3316], ["O", "8f", 0.1426, 0.2649, 0.0592], ["O", "8f", 0.1765, 0.4223, 0.1814]], "relaxed_in": "r²SCAN+U+rVV10 (U = 2.5 eV on Fe)", "starting_structure": "a calculated one from the Alexandria database"}, "ground_state": {"method": "r²SCAN+U+rVV10", "program": "our DFT code", "energy_above_hull_meV_per_atom": 95, "magnetic_order": "antiferromagnetic"}, "notes_on_the_results": {"notes": ["The remaining notes are on the crystal's structure and ground state.", "In rougher runs, whose k-points may differ, another magnetic order lies only 1.8 meV per Fe above the one that is given, and has a gap in r²SCAN+U+rVV10 that is about 0.3 eV narrower.", "The electrons with a U may settle in several states, and this is the lowest that a search found in this cell."]}, "run_times": {"this_property": ["Our DFT code, r²SCAN+U+rVV10 single point with density of states (36 atoms, 108 k-points, 507-point k-mesh for the density of states, spin-polarised): 7.0 min on 16 vCPUs (AMD EPYC)."]}}